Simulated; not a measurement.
{"formula": "Co2CrGe", "space_group": "P4/mmm", "property": "band gap", "method": {"name": "HSE06, without phonons or spin–orbit coupling", "program": "dft", "known_error": "In our tests HSE06 closed several narrow gaps, of up to 0.3 eV, and an optical one of 0.75 eV. A zero can also be false where the real crystal has a lower symmetry."}, "notes": ["The remaining notes are on the crystal's structure and ground state.", "r²SCAN puts the magnetic metals Cr, Fe and Co too low in energy beside many of their compounds, so one that has been made can seem unstable, most of all where that element is among its competing phases.", "r²SCAN can give a metal moments that are too large, or that the real one lacks, and can choose the wrong order."], "values": {"band_gap_eV": 0.0}, "structure": {"cell": {"a": 3.954, "c": 2.958}, "sites": [["Co", "2e", 0, 0.5, 0.5], ["Cr", "1a", 0, 0, 0], ["Ge", "1c", 0.5, 0.5, 0]], "relaxed_in": "r²SCAN", "starting_structure": "a calculated one from the Open Quantum Materials Database"}, "ground_state": {"method": "r²SCAN", "program": "dft", "energy_above_hull_meV_per_atom": 86, "band_gap_eV": 0.0, "magnetic_order": "ferromagnetic"}, "notes_on_the_results": {"notes": ["Neither spin has a gap at the Fermi level in HSE06.", "The remaining notes are on the crystal's structure and ground state.", "The crystal lies 86 meV per atom above another structure of this formula, one from the Materials Project in space group Fm-3m."]}, "run_times": {"this_property": ["HSE06 single point with band energies (4 atoms, 441 k-points, bands at 11 k-points, spin-polarised): 22 s on 16 vCPUs (AMD EPYC).", "HSE06 single point (4 atoms, 441 k-points, spin-polarised): 31 s on 16 vCPUs (AMD EPYC).", "Together these used 14 vCPU-minutes."]}}